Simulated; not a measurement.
{"material": "amorphous C₅₄Si₄₆ at 2.572 g/cm³", "nominal_atomic_percent": {"C": 54.0, "Si": 46.0}, "how_its_cells_were_made": "Learned potentials (NEPs) cooled 6 melts of about 100 atoms (starting temperature 3700 to 4100 K) at 8.1 to 34 K/ps, at the stated density. Of several coolings of each, the amorphous one of lowest energy was annealed by the learned potential PET-MAD. The amorphous ones were 6 from the NEP fitted to PBEsol. VASP, in r²SCAN+rVV10 without spin, then relaxed each glass's atoms at 0 K. Springs hindered gas molecules from forming while it was hot. The density is an input. So fast a quench leaves far more dangling bonds than a real film has, and the composition may really crystallise or unmix.", "cell": "Number 5 of 6. One cell's values scatter about the glass's.", "atoms_in_the_cell": {"C": 54, "Si": 46}, "structure": {"method": "A learned potential's quench, last relaxed in r²SCAN+rVV10 by our DFT code.", "cubic_cell_side_angstrom": 10.78, "positions_angstrom": {"C": [[1.76, 7.31, 0.78], [7.25, 1.67, 2.23], [4.22, 2.58, 4.74], [2.19, 5.78, 7.83], [0.05, 9.31, 8.67], [4.39, 3.63, 7.74], [4.33, 7.64, 9.6], [2.19, 6.41, 6.58], [8.71, 4.7, 1.87], [1.29, 2.01, 0.99], [9.17, 2.26, 0.03], [5.9, 8.52, 6.38], [8.17, 1.57, 5.29], [3.26, 4.44, 10.72], [4.72, 8.93, 6.11], [1.32, 4.04, 3.45], [5.11, 1.02, 4.72], [1.52, 9.62, 9.15], [5.96, 0.72, 7.82], [8.05, 3.17, 7.71], [6.34, 10.11, 0.13], [6.59, 4.1, 5.15], [8.64, 10.77, 7.92], [8.16, 10.1, 3.36], [9.93, 6.1, 7.94], [0.31, 4.71, 10.42], [3.7, 9.32, 0.83], [4.25, 1.63, 1.69], [9.6, 7.34, 0.17], [9.0, 8.1, 5.93], [8.01, 5.13, 9.76], [10.11, 1.67, 2.85], [7.63, 8.16, 8.87], [0.69, 9.62, 2.07], [5.59, 4.29, 2.29], [2.39, 8.25, 3.91], [6.05, 6.57, 0.74], [4.87, 6.48, 9.11], [1.07, 6.15, 5.61], [0.91, 2.11, 8.8], [3.64, 1.22, 9.8], [4.73, 5.83, 5.13], [1.52, 5.18, 2.71], [7.58, 6.66, 3.65], [2.95, 0.83, 6.87], [5.99, 3.06, 10.4], [9.35, 0.63, 0.21], [1.32, 2.96, 6.36], [9.57, 4.72, 5.11], [10.22, 7.24, 3.17], [1.99, 0.89, 3.85], [7.02, 5.97, 6.94], [0.05, 10.56, 5.39], [0.85, 3.1, 7.82]], "Si": [[5.09, 4.13, 4.1], [1.22, 9.89, 3.89], [1.15, 6.8, 3.81], [10.76, 7.9, 1.43], [0.67, 4.31, 5.21], [8.65, 8.25, 3.97], [3.03, 2.38, 0.39], [5.85, 2.58, 1.47], [4.67, 0.17, 6.42], [7.75, 3.28, 9.72], [1.47, 1.08, 5.68], [2.44, 8.62, 1.96], [3.3, 2.7, 6.44], [5.28, 8.38, 0.32], [3.63, 5.07, 8.82], [2.61, 8.45, 10.15], [3.54, 7.34, 5.4], [6.98, 5.66, 2.12], [7.02, 10.02, 9.0], [9.77, 10.69, 9.3], [9.91, 9.63, 6.83], [1.07, 2.29, 2.84], [6.93, 0.93, 3.99], [0.21, 2.83, 10.46], [4.49, 0.18, 0.43], [10.04, 6.42, 6.15], [8.82, 2.72, 1.87], [7.69, 1.38, 7.15], [9.2, 5.64, 3.43], [6.65, 5.95, 5.04], [0.58, 4.98, 8.51], [6.74, 6.54, 9.74], [5.05, 2.15, 8.94], [9.45, 0.61, 4.27], [0.09, 0.51, 1.4], [4.99, 4.84, 0.59], [9.62, 7.75, 9.19], [2.22, 0.57, 8.68], [1.77, 5.41, 0.75], [9.4, 5.51, 0.21], [3.74, 1.32, 3.48], [5.54, 4.73, 6.64], [7.45, 7.76, 7.04], [8.19, 3.42, 5.65], [8.36, 5.04, 7.96], [7.75, 10.77, 1.42]]}}, "density": {"method": "It's an input.", "g_per_cm3": 2.57}, "pressure": {"method": "The static pressure at that density, in r²SCAN+rVV10 by our DFT code.", "known_error": "It was within 1.5 GPa of VASP's in 19 films. It depends on the quench, and isn't a prediction of a deposited film's stress.", "caution": "Some of these results are doubtful; see the notes after them.", "gpa": -13.3, "notes_on_the_results": {"caution": ["At this density the quenched network is strongly stretched, so the values below aren't those of a film that is free of stress."]}}, "thermal_conductivity": {"method": "Calculated by the harmonic theory of Allen and Feldman, in r²SCAN+rVV10 without spin, by our plane-wave PAW DFT code. That relaxed the cell's atoms again at its volume, to 0.003 eV/Å, and found its force constants by perturbation theory, at 500 eV and the k-point (¼, ¼, ¼). They were interpolated to 4×4×4 wavevectors. The long-ranged forces of the Born charges are left out in this cell, where the filled and empty levels at that k-point, which may be a defect's, lie within 0.5 eV, and the levels there are smeared by 0.05 eV. A mode's diffusivity sums its couplings to the others by the heat flux, and we gave that sum's delta function a Gaussian's standard deviation of 1.7 meV, which is four spacings of the lower half of the modes. The modes have Bose–Einstein statistics, and the structure is frozen at every temperature. Anharmonicity, the long free paths of sound waves, any electrons' heat and a film's interfaces are left out.", "known_error": "It failed its check, and can read far too low. For 17 films of silicon nitride, silicon and carbon at room temperature, it gave a median 0.7 of the measured value, and 0.4 to 1.0 for eight in ten. It told them apart no better than one constant does. Hydrogenated silicon came out at a third of the measured value, and a bulk diamond-like carbon at under a tenth. Three carbon films read 0.8 to 1.5 at room temperature, and 0.4 to 0.9 at 100 K.", "cautions": ["Some of these results are doubtful; see the notes after them."], "at_300_k_w_per_m_k": 1.32, "along_x_y_and_z_at_300_k_w_per_m_k": [1.29, 1.22, 1.45], "by_temperature_w_per_m_k": {"100 K": 0.543, "150 K": 0.856, "200 K": 1.07, "250 K": 1.22, "300 K": 1.32, "400 K": 1.44, "500 K": 1.5, "600 K": 1.54}, "notes_on_the_results": {"cautions": ["In this cell, halving or doubling the Gaussian changes the value at 300 K by 13%.", "In this cell, halving or doubling the Gaussian changes the value at 100 K by 27%."]}}, "run_times": ["r²SCAN+rVV10 relaxation, perturbation theory and Allen–Feldman sums in our DFT code (100 atoms): 458 s on 16 vCPUs (AMD EPYC)."]}